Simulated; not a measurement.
{"formula": "LiBaGdS3", "space_group": "Cmcm", "property": "Bader charges", "method": {"name": "r²SCAN, with Bader's analysis of the density", "program": "our DFT code", "known_error": "In our tests on over 100 crystals, our DFT code's and VASP's mean charges of an element differed by 0.01 e in the median, and by about 0.3 e at most, in perchlorates, where our DFT code's match a calculation with all the electrons."}, "notes": ["A Bader charge is not an oxidation state: in a salt it's usually smaller, and in an alloy it also counts how the atoms share the space.", "Our own script averages the atoms' charges, and gives any maximum of the density on a bond between two like atoms of a non-metal or metalloid to those atoms.", "The remaining notes are on the crystal's structure and ground state.", "The gap in r²SCAN is typically 20 to 30% too narrow, by our tests.", "r²SCAN can choose the wrong magnetic order, or give one to a crystal that really has none."], "structure": {"cell": {"a": 4.123, "b": 13.523, "c": 10.394}, "sites": [["Li", "4c", 0, 0.4711, 0.25], ["Ba", "4c", 0, 0.7452, 0.25], ["Gd", "4a", 0, 0, 0], ["S", "4c", 0, 0.0669, 0.25], ["S", "8f", 0, 0.3693, 0.0632]], "relaxed_in": "r²SCAN", "starting_structure": "a calculated one from the Open Quantum Materials Database"}, "values": {"mean_charges_e": {"Li": 0.87, "Ba": 1.51, "Gd": 1.92, "S": -1.43}, "mean_basin_volumes_Å3": {"Li": 3.3, "Ba": 26.9, "Gd": 16.6, "S": 32.7}}, "ground_state": {"method": "r²SCAN", "program": "our DFT code", "energy_above_hull_meV_per_atom": 0, "magnetic_order": "antiferromagnetic"}, "notes_on_the_results": {"notes": ["The remaining notes are on the crystal's structure and ground state.", "The crystal's relaxation began in space group Pnma with 24 atoms in the primitive cell, and ended within 0.03 Å of the higher symmetry of space group Cmcm."]}, "run_times": {"this_property": ["Our DFT code, r²SCAN single point with Bader charges (48 atoms, 36 k-points, spin-polarised): 1.7 min on 16 vCPUs (Intel Xeon)."]}}